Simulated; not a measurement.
{"molecule": "Bi(vinyl)2", "what": "The cross section and rate for the ionisation of divinylbismuth by electrons, with its polarisability, in the gas", "formula": "C4H6Bi", "ligands": {"vinyl": "vinyl"}, "about": "Each species is calculated as one molecule in vacuum, in its lowest form found. Molecules are chosen to fill series, and some have never been made.", "series": ["The ions of M(vinyl)2, in the gas", "The ions of BiX2, in the gas", "The ions of Bi(vinyl)ₙ, in the gas"], "method": {"structure": "The lowest form found of the neutral, a doublet, from starts that the learned potential OrbMol-v2 proposed. It was relaxed in ωB97X-D3(BJ), in PySCF.", "cross_section": "The binary-encounter-Bethe (BEB) model of Kim and Rudd (Phys. Rev. A 50, 3954), a formula with no fitted constant, on the binding and kinetic energies of Hartree–Fock orbitals from PySCF 2.15.1. Those are in def2-TZVP. The level with the largest share (94%) of the orbital that ωB97X-D3(BJ)'s ion lacks is moved to ωB97M-V's vertical ionisation energy, as is any that lies above that, and the others keep Hartree–Fock's energies, which are often too deep. The rates depend strongly on those levels, so they're rougher than the peak. It's the total over all the ions that a collision gives, but leaves out excitation followed by autoionisation. Orbitals of like energies are listed together. Atoms beyond Ne have that basis uncontracted, and SBKJC core potentials, after Huo and Kim (Chem. Phys. Lett. 319, 576). Ionisation from those cores is left out.", "on_G₀W₀'s_levels": "The same sum, on ωB97X-D3(BJ)'s orbitals in that basis, with their binding energies from PySCF's G₀W₀ (density-fitted, by analytic continuation), and with no level moved. Each estimates a band of the photoelectron spectrum, without spin–orbit coupling, though beyond about 20 eV a real band often breaks up into satellites. Levels that DFT puts deeper than 40 eV only keep DFT's energies, and are marked so. A level's make-up is Löwdin's, in the free atoms' orbitals. Each spin has levels of its own, which only roughly stand for the ion's multiplets.", "dipole_and_polarisability": "ωB97M-V without its VV10 term, in PySCF, with all electrons in x2c-TZVPPall and diffuse functions. The polarisability is the electronic part alone, from the dipole in small static fields."}, "checks_against_measurements": ["On 13 measured peak cross sections of main-group molecules (etchants, CO2 and halides of Si, Ga, Ge and Sn), BEB on Hartree–Fock's levels is off by a mean of 1.54 Å² (20.6%), and it misses the limits that were set beforehand (20% in values, 50% in their differences, and 85% of those with the right sign). Its mean signed error is -9.8%, and its largest is 3.71 Å². Its differences between related molecules are 38% off, and 10 of the 11 that are clearly not zero have the right sign. On those 13, BEB on G₀W₀'s levels is off by 22.7%, and misses the limits too. On 7 more (alcohols, oxides of nitrogen and C2H2), which are too few to judge, the two are off by 12.5% and 20.6%, or 16.1% and 19.5% with a rough value for SiMe4.", "The rates, and the cross sections away from the peak, aren't checked.", "On 240 measured photoelectron bands up to 20 eV, of 50 small closed-shell molecules with no metal (matched in order), G₀W₀ is off by a mean of 0.24 eV (1.6%) and at most 1.0 eV, which passes the limit of 3% that was set beforehand. On 58 measured first bands of closed shells, many with heavy atoms, G₀W₀ is off by a mean of 0.15 eV (1.3%) and at most 0.5 eV, which passes the limit of 3% that was set beforehand. Radicals' aren't checked.", "On 16 measured polarisabilities (of hydrides, halides, three metallocenes and OsO4), ωB97M-V is off by a mean of 0.31 Å³ (3.6%), which passes the limit of 6% that was set beforehand, as do its trends. It had no case like this one, so this counts as unchecked."], "vertical_ionisation_energy_eV": {"ωB97M-V": 7.01, "PBE0-D3(BJ)": 6.98, "r²SCAN-D4": 7.03, "B2GP-PLYP-D3(BJ)": 6.89, "CCSD(T)": 6.99}, "Hartree–Fock_orbitals_[binding_eV,kinetic_eV,electrons]": [[7.6, 14.1, 1, "moved to the ionisation energy"], [9.7, 20.4, 2], [10.3, 26.6, 1], [10.8, 26.0, 3], [11.1, 28.7, 1], [11.2, 22.9, 1], [15.0, 27.2, 2], [15.1, 33.4, 2], [16.7, 30.8, 2], [17.0, 26.2, 2], [18.7, 19.3, 1], [19.5, 22.7, 1], [20.7, 34.0, 2], [21.8, 28.2, 1], [22.4, 22.5, 1], [28.0, 40.1, 4], [305.6, 435.9, 8]], "BEB_cross_section_Å²": {"8 eV": 0.246, "10 eV": 0.782, "12 eV": 1.98, "15 eV": 3.98, "20 eV": 7.1, "30 eV": 11.4, "50 eV": 14.4, "70 eV": 14.6, "100 eV": 13.8, "200 eV": 10.5, "500 eV": 5.94, "1000 eV": 3.55}, "its_peak": {"eV": 64, "Å²": 14.7}, "BEB_rate_coefficient_for_Maxwellian_electrons_m³_per_s": {"kT = 2 eV": {"value": 1.1e-15, "with_the_methods'_highest_and_lowest_ionisation_energies": [1.1e-15, 1.2e-15]}, "kT = 3 eV": {"value": 6.1e-15, "with_the_methods'_highest_and_lowest_ionisation_energies": [6.1e-15, 6.3e-15]}, "kT = 5 eV": {"value": 3e-14, "with_the_methods'_highest_and_lowest_ionisation_energies": [2.9e-14, 3e-14]}, "kT = 10 eV": {"value": 1.2e-13, "with_the_methods'_highest_and_lowest_ionisation_energies": [1.2e-13, 1.2e-13]}}, "on_G₀W₀'s_levels": {"G₀W₀_levels_[binding_eV,kinetic_eV,electrons,make-up]": [[7.2, 15.2, 1, "79% Bi 6p, 21% C 2p"], [9.4, 21.6, 1, "42% Bi 6p, 30% C 2p"], [9.6, 21.7, 1, "42% Bi 6p, 32% C 2p"], [10.0, 27.7, 1, "98% C 2p"], [10.4, 27.5, 4, "75% C 2p"], [10.8, 23.4, 1, "83% C 2p"], [13.8, 34.5, 2, "64% C 2p, 30% H 1s"], [13.9, 28.5, 2, "53% C 2p, 32% H 1s"], [15.2, 31.0, 2, "66% C 2p, 26% H 1s"], [15.6, 26.3, 2, "68% C 2p, 25% H 1s"], [17.3, 23.2, 1, "41% C 2p, 27% Bi 6s"], [17.7, 25.9, 1, "38% C 2p, 24% H 1s"], [18.6, 35.0, 1, "33% H 1s, 32% C 2s"], [18.6, 35.1, 1, "32% C 2s, 32% H 1s"], [19.4, 24.3, 1, "30% Bi 6s, 29% C 2p"], [19.7, 21.4, 1, "40% Bi 6s, 28% C 2p"], [24.0, 40.1, 4, "65% C 2s"], [279.6, 435.5, 8, "99% C 1s", "DFT's"]], "BEB_cross_section_Å²": {"8 eV": 0.172, "10 eV": 0.705, "12 eV": 2.11, "15 eV": 4.31, "20 eV": 7.87, "30 eV": 12.6, "50 eV": 15.8, "70 eV": 16.0, "100 eV": 15.0, "200 eV": 11.3, "500 eV": 6.41, "1000 eV": 3.83}, "its_peak": {"eV": 62, "Å²": 16.0}, "BEB_rate_coefficient_for_Maxwellian_electrons_m³_per_s": {"kT = 2 eV": 1.1e-15, "kT = 3 eV": 6.4e-15, "kT = 5 eV": 3.2e-14, "kT = 10 eV": 1.4e-13}, "agreement": "Its first level, at 7.22 eV, is 2% above ωB97M-V's vertical ionisation energy without its spin–orbit shift. Its peak is 9% above that on Hartree–Fock's levels, and its rate at kT = 3 eV is 5% above theirs."}, "in_ωB97M-V": {"dipole_moment_D": 0.1, "mean_polarisability_Å³": 15.5}, "atoms_in_ωB97X-D3(BJ)_Å": "Bi 0.000 0.000 0.000; C -1.816 2.199 -1.269; C -0.871 1.986 -0.355; H -2.243 3.185 -1.438; H -2.208 1.399 -1.892; H -0.513 2.820 0.245; C 2.169 -0.099 2.243; C 1.322 0.708 1.606; H 2.823 0.260 3.035; H 2.249 -1.157 2.004; H 1.275 1.758 1.885", "run_times": ["ωB97X-D3(BJ) relaxations of a neutral species, with its vibrations, and its single points in four functionals and with spin–orbit coupling, and its ions at that structure, its Hartree–Fock orbitals and its dipole in small fields, in PySCF (11 atoms): 818 s on 8 vCPUs (AMD EPYC).", "ωB97X-D3(BJ) single points of a neutral and its cation, with the neutral's Hartree–Fock orbitals and G0W0 levels, in PySCF (11 atoms): 78 s on 4 vCPUs (AMD EPYC)."]}